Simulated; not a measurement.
{"formula": "C12H16OSe2", "space_group": "P-1", "property": "Bader charges", "method": {"name": "r²SCAN+rVV10, with Bader's analysis of the density", "program": "our DFT code", "known_error": "In our tests on over 100 crystals, our DFT code's and VASP's mean charges of an element differed by 0.01 e in the median, and by about 0.3 e at most, in perchlorates, where our DFT code's match a calculation with all the electrons."}, "notes": ["Sites are numbered by element in the order of the structure's list, and are given only where an element's atoms differ by 0.05 e or more.", "A Bader charge is not an oxidation state: in a salt it's usually smaller, and in an alloy it also counts how the atoms share the space.", "Our own script averages the atoms' charges, and gives any maximum of the density on a bond between two like atoms of a non-metal or metalloid to those atoms.", "The remaining notes are on the crystal's structure and ground state.", "In a crystal of molecules, the gap in r²SCAN+rVV10 was typically 35 to 45% narrower than by G₀W₀ in our tests."], "values": {"mean_charges_e": {"C": 0.01, "H": 0.05, "O": -1.14, "Se": 0.11}, "charges_of_unlike_sites_e": {"C1": -0.16, "C2": -0.18, "C3": -0.18, "C4": -0.02, "C5": 0.53, "C6": -0.02, "C7": -0.06, "C8": -0.06, "C9": -0.17, "C10": 0.52, "C11": -0.05, "C12": -0.05, "H1": 0.05, "H2": 0.05, "H3": 0.1, "H4": 0.08, "H5": 0.07, "H6": 0.05, "H7": 0.03, "H8": 0.06, "H9": 0.02, "H10": 0.06, "H11": 0.05, "H12": 0.02, "H13": 0.02, "H14": 0.04, "H15": 0.06, "H16": 0.05}, "mean_basin_volumes_Å3": {"C": 9.6, "H": 6.3, "O": 12.2, "Se": 30.4}}, "structure": {"cell": {"a": 7.84, "b": 7.897, "c": 9.859, "alpha": 107.34, "beta": 92.03, "gamma": 90.66}, "sites": [["C", "2i", 0.0134, 0.4446, 0.3139], ["C", "2i", 0.0144, 0.1443, 0.8935], ["C", "2i", 0.0888, 0.8982, 0.6121], ["C", "2i", 0.1564, 0.1823, 0.8101], ["C", "2i", 0.1867, 0.3684, 0.3251], ["C", "2i", 0.1899, 0.0664, 0.6749], ["C", "2i", 0.2577, 0.3358, 0.8651], ["C", "2i", 0.3212, 0.11, 0.5985], ["C", "2i", 0.3561, 0.9477, 0.1112], ["C", "2i", 0.366, 0.1362, 0.2077], ["C", "2i", 0.3882, 0.3777, 0.7878], ["C", "2i", 0.4193, 0.2649, 0.6532], ["H", "2i", 0.0001, 0.5646, 0.4024], ["H", "2i", -0.0014, 0.479, 0.2149], ["H", "2i", 0.0002, 0.0033, 0.8811], ["H", "2i", 0.0443, 0.0876, 0.3594], ["H", "2i", 0.0301, 0.2186, 1.0055], ["H", "2i", 0.0982, 0.852, 0.4969], ["H", "2i", 0.2079, 0.3396, 0.4268], ["H", "2i", 0.2324, 0.4254, 0.9694], ["H", "2i", 0.2839, 0.4687, 0.3216], ["H", "2i", 0.3085, 0.9402, 0.004], ["H", "2i", 0.3439, 0.0208, 0.4935], ["H", "2i", 0.4096, 0.1397, 0.3156], ["H", "2i", 0.4596, 0.2134, 0.1683], ["H", "2i", 0.4648, 0.4979, 0.833], ["H", "2i", 0.482, 0.889, 0.1048], ["H", "2i", 0.481, 0.7029, 0.4094], ["O", "2i", 0.203, 0.2124, 0.2102], ["Se", "2i", 0.1853, 0.7154, 0.6926], ["Se", "2i", 0.2076, 0.7897, 0.1785]], "relaxed_in": "r²SCAN+rVV10", "starting_structure": "a measured one from the Crystallography Open Database"}, "ground_state": {"method": "r²SCAN+rVV10", "program": "our DFT code", "energy_above_hull_meV_per_atom": 160, "magnetic_order": "none"}, "run_times": {"this_property": ["Our DFT code, r²SCAN+rVV10 single point with Bader charges (62 atoms, 72 k-points): 36 s on 16 vCPUs (AMD EPYC)."]}}